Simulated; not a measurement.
{"formula": "MgAl2O4", "space_group": "Imma", "property": "effective masses", "method": {"name": "r²SCAN without spin–orbit coupling or phonons, as the bare bands' conductivity masses, averaged over each edge's carriers at 300 K", "program": "The DFT code and BoltzTraP2 26.3.1", "known_error": "In our tests against HSE06 with spin–orbit coupling, r²SCAN's mean masses were 8% off for the electrons of 12 semiconductors and 13% off for the holes of nine, which were mostly too light."}, "notes": ["A carrier's mass is the harmonic mean over directions.", "The distance to the next band is the least at one k-point, among the states within 0.1 eV of the edge.", "Coordinates of k are in the reciprocal axes of the conventional cell.", "The remaining notes are on the crystal's structure and ground state.", "The gap in r²SCAN is typically 20 to 30% too narrow, by our tests."], "structure": {"cell": {"a": 5.65, "b": 5.715, "c": 8.04}, "sites": [["Mg", "4c", 0.25, 0.25, 0.25], ["Al", "4a", 0, 0, 0], ["Al", "4e", 0, 0.25, 0.6345], ["O", "8h", 0, 0.0008, 0.2346], ["O", "8i", 0.2354, 0.25, 0.9966]], "relaxed_in": "r²SCAN", "starting_structure": "a calculated one from the Materials Project"}, "values": {"electron_mass_mₑ": 0.4, "electron_masses_by_direction_mₑ": {"along a": 0.37, "along c": 0.41, "along b": 0.41}, "electron_density_of_states_mass_mₑ": 0.39, "effective_density_of_conduction_states_at_300_K_per_cm3": 6.2e+18, "conduction_bottom_at": "Γ", "distance_to_the_next_conduction_band_eV": 1.98, "hole_mass_mₑ": 1.9, "hole_masses_by_direction_mₑ": {"along a": 0.73, "along c": 5.1, "along b": 18}, "hole_density_of_states_mass_mₑ": 5.0, "effective_density_of_valence_states_at_300_K_per_cm3": 2.8e+20, "valence_top_at": "near k = (0, 0.21, 0)", "distance_to_the_next_valence_band_eV": 0.1}, "ground_state": {"method": "r²SCAN", "program": "dft", "energy_above_hull_meV_per_atom": 39, "magnetic_order": "none"}, "notes_on_the_results": {"notes": ["The valence band comes within 0.02 eV of its top at Γ too.", "The remaining notes are on the crystal's structure and ground state.", "The crystal lies 39 meV per atom above another structure of this formula, a measured one (COD 9005807) in space group Fd-3m."]}, "run_times": {"this_property": ["r²SCAN single point with band energies, 3 runs (14 atoms, 4×4×4 k-mesh): from 6 s (bands at 1 k-point) to 9 s (bands at 74 k-points) on 4 vCPUs (AMD EPYC), summing to 23 s.", "r²SCAN single point with band energies, 4 runs (14 atoms, 4×4×4 k-mesh): from 5 s (bands at 254 k-points) to 8 s (bands at 320 k-points) on 16 vCPUs (AMD EPYC), summing to 27 s.", "BoltzTraP2, band interpolation and Boltzmann transport (14 atoms, 6 bands, 627 irreducible k-points): 29 s on 4 vCPUs (AMD EPYC).", "Together these used 11 vCPU-minutes."]}}